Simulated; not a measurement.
{"formula": "Sr2SnS4", "space_group": "P2_1/c", "property": "electric field gradients and quadrupole couplings", "method": {"name": "r²SCAN+rVV10", "program": "dft", "known_error": "In our tests on 74 crystals, 83 quadrupole couplings of various elements lay typically 10% from the measured ones, and within 25% four times in five, though small ones can be far off."}, "notes": ["The gradients are for atoms at rest. Vzz is the tensor's principal value of largest size. A coupling is the size of eQVzz/h, for the isotope's tabulated quadrupole moment Q (Stone, IAEA, INDC(NDS)-0833, 2021). A site's number counts its element's sites in the structure's order.", "Spin–orbit coupling is left out, which can move the gradients at and beside Sn. In our tests it moved some heavy elements' by next to nothing, and Bi's in Bi₂Se₃ by over half.", "The remaining notes are on the crystal's structure and ground state.", "The gap in r²SCAN+rVV10 is typically 20 to 30% too narrow, by our tests."], "caution": "The crystal's structure or ground state is in some doubt; see the notes after the results.", "structure": {"cell": {"a": 8.367, "b": 8.15, "c": 11.458, "beta": 111.38}, "sites": [["Sr", "4e", 0.0462, 0.2184, 0.3621], ["Sr", "4e", 0.4518, 0.1362, 0.1781], ["Sn", "4e", 0.2938, 0.6863, 0.9815], ["S", "4e", 0.0694, 0.6192, 0.4198], ["S", "4e", 0.2349, 0.0227, 0.6075], ["S", "4e", 0.2723, 0.597, 0.7774], ["S", "4e", 0.4306, 0.1887, 0.9093]], "relaxed_in": "r²SCAN+rVV10", "starting_structure": "a guess, made by putting other elements into another crystal's structure, and relaxing or resizing it with learned potentials"}, "values": {"sites": {"Sr1": {"Vzz_1e21_V_per_m2": -4.14, "asymmetry": 0.67, "isotope": "87Sr", "quadrupole_coupling_size_MHz": 30.5, "highest_NQR_line_MHz": 4.9}, "Sr2": {"Vzz_1e21_V_per_m2": 5.86, "asymmetry": 0.51, "isotope": "87Sr", "quadrupole_coupling_size_MHz": 43.2, "highest_NQR_line_MHz": 7.05}, "Sn": {"Vzz_1e21_V_per_m2": -5.21, "asymmetry": 0.75}, "S1": {"Vzz_1e21_V_per_m2": 13.3, "asymmetry": 0.2, "Vzz_axis": "towards a neighbouring Sn", "isotope": "33S", "quadrupole_coupling_size_MHz": 22.4, "highest_NQR_line_MHz": 11.3}, "S2": {"Vzz_1e21_V_per_m2": 14.0, "asymmetry": 0.16, "Vzz_axis": "towards a neighbouring Sn", "isotope": "33S", "quadrupole_coupling_size_MHz": 23.5, "highest_NQR_line_MHz": 11.8}, "S3": {"Vzz_1e21_V_per_m2": 12.3, "asymmetry": 0.38, "Vzz_axis": "towards a neighbouring Sn", "isotope": "33S", "quadrupole_coupling_size_MHz": 20.7, "highest_NQR_line_MHz": 10.6}, "S4": {"Vzz_1e21_V_per_m2": 13.9, "asymmetry": 0.23, "Vzz_axis": "towards a neighbouring Sn", "isotope": "33S", "quadrupole_coupling_size_MHz": 23.4, "highest_NQR_line_MHz": 11.8}}}, "ground_state": {"method": "r²SCAN+rVV10", "program": "dft", "energy_above_hull_meV_per_atom": 46, "magnetic_order": "none"}, "notes_on_the_results": {"notes": ["By Löwdin's projections, S1's p orbital along the axis of Vzz holds 1.33 electrons, and the two across it 1.70 each on average; S2's p orbital along the axis of Vzz holds 1.33 electrons, and the two across it 1.70 each on average; S4's p orbital along the axis of Vzz holds 1.35 electrons, and the two across it 1.70 each on average. These counts move charge from anions to cations, so they compare only between sites with like neighbours, and to about 0.03 electron. In our tests such counts followed large changes of a gradient, but not always those of about 10%.", "The remaining notes are on the crystal's structure and ground state.", "Another structure of this formula, a measured one (COD 1536641) in space group Ama2, lies 26 meV per atom below the crystal."]}, "run_times": {"this_property": ["r²SCAN+rVV10 single point with electric field gradients (28 atoms, 60 k-points): 24 s on 16 vCPUs (Intel Xeon).", "r²SCAN+rVV10 single point (28 atoms, 60 k-points): 25 s on 16 vCPUs (AMD EPYC).", "Together these used 13 vCPU-minutes."]}}